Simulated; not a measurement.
{"formula": "RbAuSe2S", "space_group": "C2/c", "property": "refractive index and optical absorption", "method": {"name": "r²SCAN+rVV10 by independent particles, moved to HSE06's gap, without excitons, local fields, phonons or spin–orbit coupling", "program": "dft", "known_error": "In our tests on 54 crystals with direct gaps over 1.2 eV, it missed the refractive index measured below the gap by 3% on average, while Abbe numbers were about a quarter too high, and absorption near the edge was often only half the measured."}, "notes": ["Local fields, which are strong in a molecule or a molecular ion, would lower the index most along its bonds, and can halve the birefringence. If p, d or f levels of Au form a band edge, spin–orbit coupling mixes them, which can brighten a weak or forbidden transition, though not one that parity forbids, and can shrink the spread between polarisations.", "The onsets share the error of HSE06's gap. In our tests on 150 semiconductors to which it gave 1 to 4 eV, HSE06 missed the measured gap by 0.3 eV on average, and was up to about 1 eV too narrow in ionic ones.", "Coordinates of k are in the reciprocal axes of the conventional cell.", "The remaining notes are on the crystal's structure and ground state.", "The gap in r²SCAN+rVV10 is typically 20 to 30% too narrow, by our tests."], "values": {"refractive_index_at_long_wavelengths": 2.55, "electronic_permittivity": 6.48, "refractive_index_at_589_nm": 2.93, "refractive_index_at_589_nm_by_polarisation": {"along b": 2.67, "at 26° from c": 2.67, "at 43° from a": 3.4}, "birefringence_at_long_wavelengths": 0.484, "birefringence_at_589_nm": 0.733, "abbe_number": null, "onset_of_direct_absorption_at_1_per_μm_eV": 2.31, "onset_above_band_gap_eV": 0.21, "onset_of_direct_absorption_at_10_per_μm_eV": 2.5, "direct_absorption_at_589_nm_per_μm": 0, "efficiency_of_an_ideal_solar_cell_0.5_μm_thick_by_direct_absorption_percent": 14.4}, "structure": {"cell": {"a": 6.408, "b": 12.514, "c": 7.55, "beta": 107.02}, "sites": [["Rb", "4e", 0, 0.1627, 0.25], ["Au", "4e", 0, 0.4345, 0.25], ["Se", "8f", 0.246, 0.4194, 0.0621], ["S", "4e", 0, 0.8104, 0.25]], "relaxed_in": "r²SCAN+rVV10", "starting_structure": "a calculated one, made by putting other elements into a structure from the Materials Project or the Crystallography Open Database and relaxing it with the learned potential PET-OMat"}, "ground_state": {"method": "r²SCAN+rVV10", "program": "dft", "energy_above_hull_meV_per_atom": 62, "magnetic_order": "none"}, "notes_on_the_results": {"notes": ["Every transition is moved up by 0.58 eV, which makes the least direct gap 2.31 eV, as in HSE06. The band gap in HSE06 is 2.10 eV, and without phonons nothing is absorbed between the two.", "The transition across r²SCAN+rVV10's least direct gap, at a point near k = (0.4, 1, −0.4), is weak: its Kane energy 2|p|²/m is 0.25 eV, as a mean over polarisations. The first transition at that point whose mean Kane energy is 1 eV or more lies 0.84 eV higher.", "Some polarisation reaches 1 per μm at 2.31 eV, and at 2.50 eV all of them do, a spread of 0.19 eV. The first polarisation lies along b and the last at 32° from c, 90° apart.", "Up to 9 eV, the mean ε₂, smoothed by 0.1 eV, has peaks of 8.6 at 3.7 eV, 5.8 at 5.0 eV and 6.9 at 6.6 eV.", "The mean index rises by 0.4333 from 656 to 486 nm, for an Abbe number of 4.5, which doesn't count, since the crystal absorbs at or near those wavelengths.", "Sunlight (AM1.5G) offers 12.4 mA/cm² above the band gap of 2.10 eV, of which a film 500 nm thick on a mirror, with no reflection at its front, absorbs 8.7 by direct transitions. With only the radiative loss of a perfect absorber with that gap, a film's efficiency would be 14.4%."]}, "run_times": {"this_property": ["HSE06 single point with band energies (10 atoms, 36 k-points, bands at 6 k-points): 34 s on 16 vCPUs (Intel Xeon).", "r²SCAN+rVV10 single point with independent-particle optics (10 atoms, 80 k-points, 118 bands, k·p interpolation between the k-points): 29 s on 4 vCPUs (AMD EPYC).", "r²SCAN+rVV10 single point with independent-particle optics (10 atoms, 80 k-points, 1 k-point for the optics, 19 empty bands): 18 s on 4 vCPUs (AMD EPYC).", "Together these used 12 vCPU-minutes."]}}